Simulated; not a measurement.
{"material": "amorphous SiO₂/largely crystalline HfO₂ with an oxide layer of 75% Sr and 25% V", "family": "dipole layers between amorphous silica and largely crystalline hafnia", "design": {"dopant": "V", "codopant": "Sr", "share": 75}, "added_cations_1e14_per_cm2": {"Sr": 5.44, "V": 1.81}, "method": "Learned potentials made this structure. NEP89 quenched the two films, and PET-MAD relaxed them, and then, with every mass set to 25 u, melted the middle of the stack at 5000 K, held it at 3200 K for 4.5 ps, cooled it to 1400 K in 9 ps and then to 100 K, and relaxed it. r²SCAN at 500 eV (PAW, Γ point, dipole correction) then relaxed it for up to 12 steps, towards 0.12 eV/Å. Atoms tagged 0 stayed where the potentials put them, and those tagged 2 moved as one body. The undoped stacks' and crystalline oxides' values were calculated beforehand in the DFT code, with the same PAW files. A threshold shift is the vacuum step of a blank, which is the same stack with a layer of HfO₂, less this stack's.", "check_against_measurements": "This method missed its check: for six elements, differences between mean shifts were 0.32 V off, where 0.25 was allowed and predicting no change gives 0.44. That supports a large change's direction, and not its size. The other quantities are unchecked. Measured with Sr alone, in other stacks: the most negative of five caps of unknown dose (Kirsch et al., Applied Physics Letters, 2008), whose shifts were 0.25 to 0.6 V in size (Sivasubramani et al., VLSI Symposium 2007). No measured shift was compared for V.", "limits": "There is no silicon channel, gate metal or fixed charge, and the layer was put at the interface by hand. The potentials have no explicit long-range electrostatics. PET-MAD's energies favour large dipoles more than r²SCAN's do, so it probably exaggerates differences between layers. The slab's free faces can set its gap. The melt's height is fixed by an assumed volume for each oxide, which the added thickness mostly repeats.", "note": "This is one small glass. Its step scatters from glass to glass by 0.6 to 1.2 V, depending on the layer, so only the mean of many is a prediction. A state's shares are as the DFT code divides it among the atoms, and another division would give other shares.", "zero_of_the_shifts": "The blank only adds HfO₂ to HfO₂, which should shift nothing, yet its vacuum step lies 0.26 ± 0.05 V from that of the stack with no layer, for an unknown cause. So the zero of these shifts is unsure by about that much, and those from the blank were mostly more negative than the measured ones.", "threshold_shift_of_all_cells_V": {"mean": -0.966, "standard_error": 0.083, "cells": 128, "mean_from_the_stack_with_no_layer": -0.702}, "r2SCAN": {"vacuum_step_hafnia_less_silica_eV": -0.622, "slab_gap_eV": 2.368, "highest_filled_state_shares": {"O": 0.94, "Si": 0.0, "Hf": 0.04, "V": 0.0, "Sr": 0.02}, "lowest_empty_state_shares": {"O": 0.25, "Si": 0.0, "Hf": 0.02, "V": 0.72, "Sr": 0.01}, "threshold_shift_V": -0.376, "largest_force_left_eV_per_angstrom": 0.06, "dopants": {"Sr": {"effective_coordination_number": 5.05, "oxygen_bond_angstrom": 2.508, "share_of_its_oxygens_on_Si": 0.44, "share_of_its_oxygens_on_Hf": 0.52}, "V": {"effective_coordination_number": 3.74, "oxygen_bond_angstrom": 1.722, "share_of_its_oxygens_on_Si": 0.0, "share_of_its_oxygens_on_Hf": 0.62}}, "Si_O_Si_bridges": 44, "oxygens_on_one_Si": 8, "O_O_bonds": 0}, "structure_from_the_learned_potentials": {"cell_angstrom": [10.5, 10.5, 30.0], "elements": "O O Si Si Si Si O Si O O O Si O O O O O O O O Si Si Si Si O O O O O O O Si O O O O O O Si O Si O O O Si Si Si Si O O Si Si Si O O O Si O O O O O O Si Si Si O O O O O O Hf O O O Hf O Hf O O Hf Hf O Hf O O O O Hf O Hf Hf O O O O O O O O O O O O O O O O Hf O O Hf Hf O Hf O O O O Hf Hf Hf O Hf Hf Hf Hf O O O O O O Hf O O O O Hf Hf O O Hf V Sr O O O O O O Sr Sr V O O O Sr O Sr O Sr", "tags": "0100001111100111010100100100001000100110110110111110111110110001001100001121112222212221222111221122212121111112122221121212122112112221121121211111111111111111111", "positions_angstrom": [[1.488, 1.186, 7.248], [3.589, 1.497, 10.122], [5.208, 3.607, 6.593], [2.001, 6.512, 8.814], [0.108, 1.765, 7.943], [2.524, 10.424, 7.023], [0.184, 3.72, 11.433], [7.997, 0.911, 12.426], [3.486, 3.238, 12.065], [3.86, 0.627, 12.593], [6.885, 2.204, 12.28], [10.142, 4.735, 8.243], [2.964, 9.984, 8.541], [9.651, 8.828, 10.783], [4.692, 9.675, 10.6], [7.913, 0.566, 13.982], [0.076, 7.246, 5.449], [8.931, 7.966, 13.23], [6.92, 10.474, 6.461], [5.653, 9.231, 13.244], [5.449, 0.636, 6.795], [6.545, 5.991, 6.734], [4.097, 4.716, 11.806], [3.738, 6.014, 6.458], [5.057, 3.62, 8.209], [6.605, 3.781, 10.208], [7.717, 6.801, 5.978], [5.443, 2.107, 6.116], [2.614, 6.814, 5.625], [1.752, 9.341, 6.091], [2.273, 7.156, 10.265], [5.653, 4.68, 9.272], [9.348, 0.839, 7.434], [1.266, 7.563, 7.817], [7.198, 7.819, 10.624], [9.539, 5.99, 7.422], [3.376, 6.123, 8.042], [3.333, 8.49, 12.443], [9.516, 4.789, 11.069], [9.103, 8.836, 6.564], [4.519, 9.608, 12.222], [0.177, 1.759, 9.568], [10.342, 3.314, 7.463], [9.421, 1.544, 11.966], [6.859, 3.725, 11.782], [9.23, 7.217, 6.378], [3.083, 1.721, 11.63], [0.044, 7.457, 17.467], [4.464, 5.164, 10.294], [9.154, 4.499, 9.516], [0.164, 2.113, 11.153], [4.172, 0.146, 9.42], [2.408, 7.292, 11.862], [8.207, 4.566, 12.052], [9.952, 6.284, 11.316], [1.014, 7.75, 12.562], [9.926, 7.772, 12.011], [7.96, 9.428, 8.658], [1.514, 1.496, 11.804], [7.598, 10.399, 11.222], [6.523, 4.466, 6.167], [3.907, 4.44, 6.03], [3.986, 0.092, 6.275], [8.057, 9.094, 10.282], [1.427, 7.761, 6.201], [8.323, 10.082, 7.232], [5.605, 4.565, 12.521], [3.151, 5.897, 12.398], [5.176, 6.732, 6.267], [1.083, 5.178, 8.854], [6.45, 5.825, 8.385], [5.37, 0.556, 8.414], [7.513, 1.758, 20.397], [4.304, 2.934, 18.502], [7.516, 4.25, 22.729], [6.825, 3.618, 15.207], [5.833, 9.523, 19.232], [9.372, 5.63, 20.846], [7.517, 8.031, 24.108], [0.522, 6.784, 22.526], [4.017, 4.256, 22.738], [5.767, 5.367, 23.012], [4.015, 8.034, 24.113], [0.498, 0.388, 18.948], [5.767, 0.122, 23.02], [0.517, 4.255, 22.738], [9.266, 1.485, 24.5], [5.632, 5.579, 20.903], [2.266, 1.49, 24.508], [4.016, 2.786, 24.132], [5.767, 1.487, 24.498], [0.61, 6.978, 20.435], [7.58, 7.068, 20.493], [0.17, 3.186, 18.622], [2.267, 9.182, 24.544], [2.267, 3.934, 24.551], [5.691, 8.109, 20.658], [9.437, 8.179, 20.629], [9.263, 3.93, 24.55], [0.52, 9.509, 22.728], [4.009, 1.537, 22.545], [7.559, 8.532, 19.132], [2.265, 6.74, 24.491], [2.26, 2.922, 20.281], [7.515, 1.532, 22.543], [7.418, 3.154, 18.77], [7.684, 0.463, 18.743], [9.186, 2.954, 20.629], [9.318, 8.506, 17.215], [5.76, 4.396, 19.204], [5.728, 2.911, 20.665], [4.005, 6.785, 22.527], [9.298, 9.63, 19.204], [0.519, 8.032, 24.113], [5.769, 9.178, 24.54], [2.267, 0.128, 23.026], [7.517, 9.505, 22.722], [7.429, 5.686, 19.113], [4.162, 5.809, 18.768], [4.015, 9.509, 22.728], [3.99, 1.334, 17.106], [0.517, 2.785, 24.132], [3.941, 1.89, 20.446], [9.268, 6.735, 24.48], [0.49, 1.923, 20.311], [9.267, 5.366, 23.012], [2.266, 5.372, 23.017], [3.924, 6.983, 20.448], [5.943, 0.305, 20.842], [5.77, 3.932, 24.55], [8.627, 4.584, 16.905], [2.28, 0.438, 20.843], [5.765, 6.738, 24.478], [0.518, 1.537, 22.545], [7.517, 2.783, 24.128], [2.304, 8.252, 20.598], [9.211, 0.399, 20.863], [9.266, 9.175, 24.538], [2.215, 5.704, 20.795], [9.13, 4.408, 19.087], [9.268, 0.122, 23.021], [4.127, 0.374, 19.078], [7.515, 6.779, 22.524], [2.295, 9.754, 19.103], [4.843, 7.038, 17.356], [5.307, 1.945, 14.261], [5.988, 8.24, 17.122], [0.959, 7.144, 16.234], [5.837, 5.388, 17.11], [4.062, 8.293, 18.7], [3.41, 2.446, 15.694], [5.728, 0.836, 16.409], [2.299, 8.688, 15.176], [7.747, 8.876, 15.23], [7.226, 5.038, 16.028], [3.855, 7.049, 16.069], [10.433, 6.11, 18.508], [2.644, 10.242, 17.08], [7.906, 1.928, 16.679], [7.361, 6.38, 15.038], [2.214, 4.332, 18.124], [0.764, 8.353, 18.703], [6.738, 7.006, 12.674]]}, "structure_after_r2SCAN": {"cell_angstrom": [10.5, 10.5, 30.0], "elements": "O O Si Si Si Si O Si O O O Si O O O O O O O O Si Si Si Si O O O O O O O Si O O O O O O Si O Si O O O Si Si Si Si O O Si Si Si O O O Si O O O O O O Si Si Si O O O O O O Hf O O O Hf O Hf O O Hf Hf O Hf O O O O Hf O Hf Hf O O O O O O O O O O O O O O O O Hf O O Hf Hf O Hf O O O O Hf Hf Hf O Hf Hf Hf Hf O O O O O O Hf O O O O Hf Hf O O Hf V Sr O O O O O O Sr Sr V O O O Sr O Sr O Sr", "tags": "0100001111100111010100100100001000100110110110111110111110110001001100001121112222212221222111221122212121111112122221121212122112112221121121211111111111111111111", "positions_angstrom": [[1.488, 1.186, 7.248], [3.606, 1.492, 10.132], [5.208, 3.607, 6.593], [2.001, 6.512, 8.814], [0.108, 1.765, 7.943], [2.524, 10.424, 7.023], [0.221, 3.683, 11.422], [8.037, 0.876, 12.381], [3.518, 3.201, 12.08], [3.883, 0.575, 12.583], [6.93, 2.156, 12.171], [10.142, 4.735, 8.243], [2.964, 9.984, 8.541], [9.727, 8.782, 10.7], [4.715, 9.658, 10.572], [7.95, 0.579, 13.946], [0.076, 7.246, 5.449], [8.966, 8.008, 13.145], [6.92, 10.474, 6.461], [5.739, 9.22, 13.172], [5.449, 0.636, 6.795], [6.545, 5.991, 6.734], [4.122, 4.679, 11.816], [3.738, 6.014, 6.458], [5.057, 3.62, 8.209], [6.642, 3.806, 10.185], [7.717, 6.801, 5.978], [5.443, 2.107, 6.116], [2.614, 6.814, 5.625], [1.752, 9.341, 6.091], [2.306, 7.146, 10.257], [5.653, 4.68, 9.272], [9.348, 0.839, 7.434], [1.266, 7.563, 7.817], [7.297, 7.742, 10.568], [9.539, 5.99, 7.422], [3.376, 6.123, 8.042], [3.421, 8.426, 12.422], [9.562, 4.764, 11.075], [9.103, 8.836, 6.564], [4.569, 9.579, 12.191], [0.203, 1.739, 9.562], [10.342, 3.314, 7.463], [9.474, 1.486, 11.951], [6.902, 3.702, 11.755], [9.23, 7.217, 6.378], [3.111, 1.688, 11.646], [0.121, 7.379, 17.262], [4.465, 5.136, 10.3], [9.172, 4.5, 9.525], [0.205, 2.079, 11.146], [4.172, 0.146, 9.42], [2.454, 7.259, 11.852], [8.254, 4.527, 12.051], [10.029, 6.248, 11.332], [1.068, 7.768, 12.525], [9.984, 7.763, 11.964], [7.96, 9.428, 8.658], [1.544, 1.458, 11.812], [7.66, 10.332, 11.205], [6.523, 4.466, 6.167], [3.907, 4.44, 6.03], [3.986, 0.092, 6.275], [8.121, 9.045, 10.253], [1.427, 7.761, 6.201], [8.323, 10.082, 7.232], [5.641, 4.524, 12.5], [3.157, 5.851, 12.395], [5.176, 6.732, 6.267], [1.083, 5.178, 8.854], [6.45, 5.825, 8.385], [5.37, 0.556, 8.414], [7.563, 1.702, 20.178], [4.341, 2.898, 18.31], [7.572, 4.206, 22.504], [6.961, 3.596, 14.963], [5.883, 9.467, 19.016], [9.426, 5.586, 20.626], [7.573, 7.987, 23.883], [0.577, 6.74, 22.302], [4.072, 4.212, 22.514], [5.823, 5.323, 22.788], [4.071, 7.99, 23.889], [0.55, 0.315, 18.725], [5.823, 0.079, 22.796], [0.573, 4.211, 22.514], [9.322, 1.441, 24.276], [5.685, 5.536, 20.676], [2.322, 1.446, 24.284], [4.072, 2.742, 23.907], [5.823, 1.443, 24.274], [0.674, 6.93, 20.221], [7.637, 7.018, 20.27], [0.197, 3.109, 18.403], [2.323, 9.138, 24.32], [2.322, 3.891, 24.327], [5.739, 8.066, 20.434], [9.504, 8.133, 20.394], [9.319, 3.886, 24.325], [0.575, 9.465, 22.504], [4.065, 1.493, 22.321], [7.609, 8.474, 18.912], [2.321, 6.696, 24.267], [2.295, 2.871, 20.052], [7.571, 1.488, 22.318], [7.464, 3.098, 18.555], [7.758, 0.41, 18.506], [9.231, 2.908, 20.429], [9.406, 8.447, 17.02], [5.812, 4.335, 19.003], [5.781, 2.865, 20.459], [4.06, 6.741, 22.303], [9.345, 9.575, 18.984], [0.574, 7.988, 23.888], [5.825, 9.134, 24.315], [2.323, 0.084, 22.801], [7.573, 9.461, 22.497], [7.482, 5.632, 18.894], [4.224, 5.761, 18.535], [4.071, 9.465, 22.504], [4.04, 1.296, 16.935], [0.572, 2.741, 23.908], [3.98, 1.851, 20.241], [9.324, 6.691, 24.256], [0.528, 1.857, 20.096], [9.322, 5.322, 22.788], [2.322, 5.328, 22.792], [3.98, 6.938, 20.228], [6.016, 0.254, 20.614], [5.826, 3.888, 24.326], [8.716, 4.526, 16.713], [2.321, 0.403, 20.626], [5.821, 6.694, 24.254], [0.574, 1.493, 22.321], [7.572, 2.739, 23.904], [2.369, 8.213, 20.401], [9.267, 0.353, 20.638], [9.321, 9.132, 24.314], [2.274, 5.656, 20.553], [9.181, 4.348, 18.894], [9.324, 0.078, 22.797], [4.179, 0.322, 18.888], [7.571, 6.735, 22.3], [2.349, 9.703, 18.902], [4.892, 6.973, 17.137], [5.373, 1.955, 14.161], [6.02, 8.197, 16.907], [1.012, 7.045, 16.018], [5.908, 5.333, 16.875], [4.109, 8.236, 18.467], [3.464, 2.419, 15.528], [5.786, 0.818, 16.254], [2.322, 8.665, 15.045], [7.756, 8.88, 15.153], [7.326, 4.998, 15.837], [3.905, 6.979, 15.85], [10.487, 6.043, 18.3], [2.698, 10.211, 16.886], [8.046, 1.894, 16.469], [7.484, 6.363, 14.887], [2.242, 4.293, 17.906], [0.877, 8.26, 18.473], [6.777, 6.98, 12.617]]}, "run_times": ["melt and quench of 2 cells with the learned potential PET-MAD, 64 runs (163 atoms): 2,560 to 5,248 s each on 4 vCPUs (AMD EPYC, Intel Xeon).", "r²SCAN relaxation, 128 runs (163 atoms): 107 to 1,574 s each on 16 vCPUs (AMD EPYC, Intel Xeon).", "HSE06 single point, 4 runs (163 atoms): 439 to 1,027 s each on 16 vCPUs (AMD EPYC, Intel Xeon)."]}